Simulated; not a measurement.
{"step": "cyclo[C(C(C)(CH))CHCHCCHCH]* → CHCHC(C(C)(CH))CHCHC*", "face": "Ru(10-11)", "about": "Part of a network of reactions for the thermal atomic layer deposition of Ru on itself. The slab was cut from the crystal at rev-vdW-DF2's lattice (a = 2.711, c = 4.276 Å), and is 6.5 Å thick, with its lowest 50% of atoms held. In rev-vdW-DF2 its surface energy is 10% above that of the lowest face that was tried, (0001). In rev-vdW-DF2's tests of this slab with Cl, CO and an adatom, a finer k-mesh than the energies' moved an energy of adsorption by up to 0.02 eV (1.0%), a wider cell (where the site was the same) by 0.008 eV (0.4%), and more held layers by 0.09 eV (4.8%), where the percentages are of those energies' mean size.", "method": "Plane-wave PAW DFT in our DFT code. rev-vdW-DF2 made the structures and vibrations, from starts that learned potentials proposed, and r²SCAN+rVV10, optB88-vdW and RPBE are single points on those structures. optB88-vdW is close kin to rev-vdW-DF2, so their agreement shows little, and RPBE has no dispersion, so it binds large fragments too weakly. A star marks what is adsorbed. Each fragment is alone in its cell on a clean face, where a film that grows is crowded and rough. Energies are electronic, with no zero-point energy unless they say so. The slab is Ru56, with its lowest 28 atoms held, in a cell of 0.93 nm² by 22.5 Å, with a dipole correction. Its k-mesh is 2×2 shifted for structures and 3×3 for energies, which are extrapolated from a Gaussian smearing of 0.2 eV. Each energy had a search for lower electronic states. rev-vdW-DF2's also tested for a magnet, and the other methods have spin only where it found one. Wavenumbers are with the slab held still, so by the reduced mass the stretch of a bond to one of its atoms is too low, by up to about half where that atom is much the lighter. Reactants and products are each at their lowest found, and apart, from runs that aren't among those timed here. Atoms count as bonded within 1.22 times the sum of their covalent radii plus 0.1 Å, and hollows of different stacking aren't told apart.", "search": "The learned potential PET-MAD began 18 scans and 40 guesses with the bonds half made, and refined the lowest, which it also tried at 24 other places. Another learned potential climbed from 32 copies of the lowest tops. DFT tried 2 of the lowest paths, and a lower one may exist. Moves between sites and conformers are taken to be faster than the step. One calculator jumped between all these structures, which is the likely cause of any warning on its trajectory's energy.", "known_errors": ["Against 15 barriers of small molecules on Ru, Rh, Ir and NiAl, derived from measurements (three are those of functionals that match molecular beams, one of them RPBE), the mean absolute error was 0.41 eV (46% of the mean size) in rev-vdW-DF2, 0.50 (55%) in r²SCAN+rVV10, 0.35 (39%) in optB88-vdW and 0.16 (18%) in RPBE. On average rev-vdW-DF2 put the 7 from the gas 0.56 eV (77%) too low, the 5 splittings on the surface 0.29 eV (31%) too low and the 3 recombinations 0.28 eV (22%) too high. In rev-vdW-DF2, 29 differences between them of over 0.2 eV (0.87 on average) were 58% off, and 86% had the right sign. So rev-vdW-DF2 missed our pass mark (0.2 eV and 25%, with differences under 50% off and 85% right in sign). RPBE met it. Trends between faces are barely tested. No measured case had a halogen, a precursor or a large ligand, or was on Mo or a silicide.", "A random 162 steps were searched again on PET-MAD alone, about three times as hard and from another seed. In rev-vdW-DF2 its top was over 0.1 eV lower (about 14% of a typical barrier) in 24, and that much higher in 11. Only 10 of the lower ones were converged saddles that lead to the products, and those were at most 0.5 eV lower.", "As a test of the program alone, VASP made r²SCAN+rVV10 single points on the same structures for 1099 steps of smaller fragments without spin. Its barriers differed from our DFT code's by a mean 0.004 eV (0.6% of their mean size), and by at most 0.03."], "outcome": "The top is a saddle that was converged on DFT's forces, with a negative curvature along its mode. DFT relaxations from its two sides gave the structures before and after it. Those could stop at 0.05 eV/Å, so either may be a shelf and no true minimum.", "top_above_the_reactants_eV": {"rev-vdW-DF2": 1.03, "r²SCAN+rVV10": 1.1, "optB88-vdW": 1.07, "RPBE": 1.06, "range": "0.07 eV, 7% of their mean size (0.07 eV without RPBE)"}, "reaction_energy_eV": {"rev-vdW-DF2": -0.4, "r²SCAN+rVV10": -0.5, "optB88-vdW": -0.27, "RPBE": -0.32, "range": "0.23 eV, 62% of their mean size (0.23 eV without RPBE)", "signs": "agree"}, "rates": {"about": "By transition-state theory, at kT/h over the highest in free energy of the top and the two sides, with no tunnelling, diffusion or count of equivalent paths. Where two fragments meet, a constant is per site, and is to be multiplied by both coverages. The adsorbate's atoms vibrate harmonically on a rigid slab, with imaginary modes and those under 50 cm⁻¹ raised to that, which understates the entropy of what is loosely bound.", "°C": [200, 300, 400], "forward": {"rev-vdW-DF2_zero_point_change_to_the_top_eV": -0.1, "rev-vdW-DF2_prefactor_over_the_top_at_300_°C_per_s": "1.4e+13", "log10_rate_constant_per_s": {"rev-vdW-DF2": [3.2, 5.0, 6.3], "r²SCAN+rVV10": [2.4, 4.3, 5.7], "optB88-vdW": [2.7, 4.6, 5.9], "RPBE": [2.8, 4.7, 6.0], "range": [0.8, 0.7, 0.6], "range_without_RPBE": [0.8, 0.7, 0.6]}}, "backward": {"rev-vdW-DF2_zero_point_change_to_the_top_eV": -0.02, "rev-vdW-DF2_prefactor_over_the_top_at_300_°C_per_s": "1.8e+13", "log10_rate_constant_per_s": {"rev-vdW-DF2": [-1.7, 0.9, 2.8], "r²SCAN+rVV10": [-3.6, -0.6, 1.5], "optB88-vdW": [-0.8, 1.7, 3.5], "RPBE": [-1.3, 1.3, 3.1], "range": [2.8, 2.3, 2.0], "range_without_RPBE": [2.8, 2.3, 2.0]}}}, "in_rev-vdW-DF2": {"apart": {"cyclo[C(C(C)(CH))CHCHCCHCH]*": "C to 4 Ru; C to 1 Ru (×6); C to 2 Ru; C to 3 Ru", "CHCHC(C(C)(CH))CHCHC*": "C to 4 Ru (×2); C to 1 Ru (×4); C to 3 Ru; C to 2 Ru"}, "along_the_path": {"before": {"eV_against_the_top_on_the_structures_mesh": -1.03, "parting_C8–C10_Å": 1.47, "bonded": "C to 4 Ru; C to 1 Ru (×6); C to 2 Ru; C to 3 Ru"}, "top": {"eV_against_the_top_on_the_structures_mesh": 0.0, "parting_C8–C10_Å": 1.85, "bonded": "C to 4 Ru; C to 2 Ru (×3); C to 1 Ru (×3); C to 3 Ru"}, "after": {"eV_against_the_top_on_the_structures_mesh": -0.99, "parting_C8–C10_Å": 2.75, "bonded": "C to 4 Ru; C to 2 Ru (×3); C to 1 Ru (×4); C to 3 Ru"}}, "at_the_top": {"bonds_to_the_slab_Å": {"C1–Ru(s)": [2.01, 2.07, 2.29, 2.37], "C2–Ru(s)": [2.25, 2.49], "C3–Ru(s)": [2.09, 2.1], "C5–Ru(s)": [2.17], "C8–Ru(s)": [2.09, 2.44], "C10–Ru(s)": [2.06, 2.08, 2.3], "C11–Ru(s)": [2.19], "C13–Ru(s)": [2.33]}, "own_bonds_Å": {"C1–C2": 1.45, "C2–C3": 1.49, "C2–C5": 1.45, "C5–C6": 1.47, "C6–C8": 1.45, "C8–C10": 1.85, "C10–C11": 1.44, "C5–C13": 1.47, "C11–C13": 1.42}, "bader_charge_e": -1.65, "bader_charges_e": {"C1": -0.53, "C2": -0.05, "C3": -0.37, "C5": -0.08, "C6": -0.1, "C8": -0.24, "C10": -0.41, "C11": -0.08, "C13": -0.09}, "work_function_eV": {"clean": 5.2, "with_it": 4.26}, "d_band_centre_of_the_bonded_atoms_when_clean_eV": -1.38, "largest_move_of_a_slab_atom_Å": 0.18, "wavenumbers_cm-1": "431i 135 168 207 275 286 331 372 415 428 454 477 496 521 522 550 568 606 632 674 685 755 789 819 867 970 1009 1015 1057 1131 1146 1157 1222 1245 1291 1334 1397 2964 2987 3021 3060 3073", "structure_Å": "C1 0.00 0.00 0.93; C2 1.25 -0.27 1.62; C3 2.34 0.75 1.49; H4 2.60 1.39 2.34; C5 1.52 -1.67 1.87; C6 0.40 -2.62 1.92; H7 -0.40 -2.40 2.64; C8 0.68 -4.01 1.60; H9 0.31 -4.81 2.25; C10 2.49 -4.35 1.38; C11 3.25 -3.45 2.21; H12 4.10 -3.82 2.79; C13 2.88 -2.09 2.24; H14 3.49 -1.38 2.80; Ru(s) 1.43 -1.45 -0.29; Ru(s) 1.42 1.31 -0.30; Ru(s) -1.19 -1.50 0.14; Ru(s) -1.25 1.31 0.06; Ru(s) 3.68 -0.03 0.06; Ru(s) 1.39 -4.18 -0.35; Ru(s) -1.22 -4.17 0.08; Ru(s) 3.68 -2.79 0.17; Ru(s) 3.57 -5.58 0.08"}}, "run_times": ["a search for a fragment's poses with the learned potential PET-MAD (70 atoms): 614 s on 16 vCPUs (AMD EPYC).", "a search for a step's saddles with the learned potential PET-MAD (70 atoms): 466 s on 16 vCPUs (Intel Xeon).", "rev-vdW-DF2 search for a saddle and its ends in our DFT code, with the learned potential PET-MAD choosing the steps (70 atoms): 412 s on 16 vCPUs (AMD EPYC).", "rev-vdW-DF2 relaxation of a slab in our DFT code (56 atoms): 27 s on 16 vCPUs (AMD EPYC).", "rev-vdW-DF2 single point on a slab in our DFT code, with a search for lower electronic states, 3 runs (56 to 70 atoms): 19 to 431 s each on 16 vCPUs (AMD EPYC, Intel Xeon).", "r²SCAN+rVV10 single point on a slab in our DFT code, with a search for lower electronic states, 2 runs (56 to 70 atoms): 134 to 160 s each on 16 vCPUs (AMD EPYC).", "optB88-vdW single point on a slab in our DFT code, with a search for lower electronic states, 2 runs (56 to 70 atoms): 45 to 63 s each on 16 vCPUs (AMD EPYC).", "RPBE single point on a slab in our DFT code, with a search for lower electronic states, 2 runs (56 to 70 atoms): 65 to 84 s each on 16 vCPUs (Intel Xeon).", "searches for saddles and their ends with a learned potential, and not DFT (70 atoms): 17 s on one shared H100.", "rev-vdW-DF2 force constants of an adsorbate by finite differences in our DFT code, 3 runs (70 atoms): 476 to 692 s each on 16 vCPUs (AMD EPYC, Intel Xeon)."]}